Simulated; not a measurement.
{"material": "P2₁/m TaSe₃(10-1) on I4/m Ta₄N₅(100)", "family": "joints between two conductors", "design": {"substrate": "Ta4N5", "film": "TaSe3", "fit": 1}, "method": "One abrupt interface between two stoichiometric slabs in vacuum, at 0 K, with the film strained to the substrate. Indices are on the axes of each space group's standard setting. Each crystal was relaxed beforehand in r²SCAN+rVV10 in VASP. The learned potential PET-MAD ranked its faces and endings, and with D3 chose the arrangement, and but for magnetic metals and some other magnets set the film's thinning and inner displacements and each slab's far face, which DFT holds as they are. r²SCAN+rVV10 in our DFT code (PAW, 480 eV, dipole correction) relaxed up to 6 Å on each side of the interface, and the same atoms of each slab alone, for up to three pairs of endings. The values are those of the pair with the highest work of separation less the cost of its two cuts, which is the potential's less what the bare slabs gain in DFT.", "check_against_measurements": {"summary": "The works were compared with published values for 30 pairs. The 6 pairs of solid elements, whose values rest on estimated surface energies, were 0.27 J/m² off (root mean square), but the 24 of a metal on a carbide, nitride or boride, mostly measured as liquid drops and then raised by 28% (the median by which the solid metals' calculated surface energies exceed their liquids' measured surface tensions), were 1.3 J/m² too high on average, and their differences hardly beat predicting none (1.15 against 1.26 J/m²). The work functions of 41 faces, nearly all of elements, were 0.31 eV off, and 0.11 eV too low on average. Works between other compounds, and the distance, are unchecked. About a fifth of the library was added after this comparison: most of its magnets, ordered alloys and semimetals, every crystal of over 24 atoms, and those with Pr, Nd or a noble gas.", "properties": {"work of separation": {"bar": "missed, with an error in a change of 1.18 J/m², against a bar of 0.45 and 1.44 for predicting no change", "least_change_taken_as_resolved": "1.45 J/m²"}, "contact potential": {"bar": "missed, with an error in a change of 0.41 eV, against a bar of 0.30 and 0.82 for predicting no change", "least_change_taken_as_resolved": "0.45 eV"}}}, "warnings": ["Nothing tests how far the two crystals would react in time, or whether this interface could be grown. Other faces, endings or oxygen contents can give very different values."], "caution": "Some of these results are doubtful; see the notes after them.", "substrate": {"formula": "Ta4N5", "space_group": "I4/m", "lattice_lengths_A": [6.849, 6.849, 4.263], "face": "(100)", "cells_in_the_ending": 1, "outer_planes_before_relaxing": "TaN, TaN at 0.8 Å, TaN at 1.4 Å, TaN at 2.1 Å", "on_the_relaxed_bare_face": "each element's outermost atom lies at a depth of 0.0 Å for N and 0.3 Å for Ta", "bare_work_function_eV": 3.55}, "film": {"formula": "TaSe3", "space_group": "P2_1/m", "lattice_lengths_A": [9.876, 3.516, 10.539], "face": "(10-1)", "cells_in_the_ending": 1, "outer_planes_before_relaxing": "Se, Se at 0.4 Å, Se at 1.1 Å, Ta at 1.7 Å", "on_the_relaxed_bare_face": "each element's outermost atom lies at a depth of 0.0 Å for Se and 1.7 Å for Ta", "note": "The lattice lengths are the unstrained crystal's, and the bare levels the strained film's.", "bare_work_function_eV": 5.11}, "fit": "2 cells of TaSe₃(10-1) on 3 of Ta₄N₅(100), with [010] along [010], in 87.6 Å² and 172 atoms; the film is strained by +4.8% and −2.6% in the plane and −0.8% along its normal", "values": {"work_of_separation_J_per_m2": 1.41, "shortest_distance_across_A": 2.47, "contact_potential_eV": 1.56}, "standard_errors": {}, "definitions": {"work_of_separation_J_per_m2": "The energy to part the interface into two relaxed slabs, with the film still strained.", "shortest_distance_across_A": "The shortest distance between an atom of the substrate and one of the film.", "contact_potential_eV": "The film's work function less the substrate's, on the bare faces that join."}, "search": ["the learned potential PET-MAD, with D3's dispersion, relaxed 32 placings of 2 pairs of endings, and has a work of separation of 1.45 J/m² for this one", "Ta₄N₅ ends, before relaxing and in one cell of its face, in TaN, TaN at 0.8 Å, TaN at 1.4 Å, TaN at 2.1 Å", "TaSe₃ ends, before relaxing and in one cell of its face, in Se, Se at 0.4 Å, Se at 1.1 Å, Ta at 1.7 Å"], "other_endings": ["in the same DFT with Ta₄N₅ ending in N, TaN at 0.7 Å, TaN at 1.4 Å, TaN at 2.0 Å, which ranks 0.91 J/m² behind: contact potential +0.80 eV and work of separation 0.50 J/m², with a bare work function of 4.31 eV for Ta₄N₅ and Se–Ta nearest across (its joined cell's furthest atom, of Se, moved 0.61 Å)"], "bonding": "shortest distance across 2.47 Å (Se–Ta, the film's atom first); contacts within 1.17 times their covalent radii and 0.7 Å of both atoms' shortest: Se–Ta 11.4 per nm² at 2.47–3.13 Å, Ta–Ta 1.1 per nm² at 3.04 Å", "structure": {"cell_A": [[0.0, 6.849, 0.0], [-12.788, 0.0, 0.0], [0.0, 0.0, 43.2]], "symbols": "N N Ta N Ta Ta N Ta N N N Ta N Ta Ta N Ta N N N Ta N Ta Ta N Ta N N N Ta N Ta Ta N Ta N N N Ta N Ta Ta N Ta N N N Ta N Ta Ta N Ta N N N Ta N Ta Ta N Ta N N N Ta N Ta Ta N Ta N N N Ta N Ta Ta N Ta N N N Ta N Ta Ta N Ta N N N Ta N Ta Ta N Ta N N N Ta N Ta Ta N Ta N Se Se Se Ta Se Se Ta Se Se Ta Se Se Ta Se Se Se Se Se Se Ta Se Se Ta Se Se Ta Se Se Ta Se Se Se Se Se Se Ta Se Se Ta Se Se Ta Se Se Ta Se Se Se Se Se Se Ta Se Se Ta Se Se Ta Se Se Ta Se Se Se", "substrate_atoms": 108, "positions_from_the_learned_potential_A": [[-8.52, 0.27, 6.86], [-6.39, 2.21, 7.5], [-8.52, 2.06, 7.63], [-8.52, 4.15, 7.9], [-6.39, 4.1, 8.4], [-8.52, 6.14, 8.42], [-6.39, 6.19, 8.88], [-6.39, 1.43, 9.54], [-8.52, 1.3, 9.5], [-6.39, 3.45, 10.21], [-8.52, 5.56, 10.85], [-6.39, 5.44, 10.98], [-6.39, 0.61, 11.65], [-8.53, 0.71, 11.67], [-6.39, 2.7, 12.16], [-8.53, 2.8, 12.33], [-8.53, 4.91, 12.92], [-6.39, 4.74, 13.02], [-8.53, 0.0, 13.64], [-6.39, 2.11, 14.27], [-8.53, 1.94, 14.37], [-8.52, 4.06, 14.97], [-6.39, 4.17, 15.14], [-8.53, 6.11, 15.63], [-6.4, 6.23, 15.64], [-6.39, 1.39, 16.33], [-8.53, 1.38, 16.4], [-6.38, 3.44, 17.06], [-8.52, 5.48, 17.88], [-6.42, 5.47, 17.81], [-6.4, 0.63, 18.54], [-8.51, 0.78, 18.32], [-6.42, 2.74, 18.87], [-8.52, 2.63, 19.08], [-8.58, 4.39, 20.07], [-6.41, 4.66, 19.73], [-4.26, 0.27, 6.86], [-2.13, 2.21, 7.5], [-4.26, 2.06, 7.63], [-4.26, 4.15, 7.9], [-2.13, 4.1, 8.4], [-4.26, 6.14, 8.42], [-2.13, 6.19, 8.88], [-2.13, 1.43, 9.54], [-4.26, 1.3, 9.5], [-2.13, 3.45, 10.21], [-4.26, 5.56, 10.85], [-2.13, 5.44, 10.98], [-2.13, 0.61, 11.65], [-4.26, 0.71, 11.67], [-2.13, 2.7, 12.16], [-4.26, 2.8, 12.33], [-4.26, 4.91, 12.92], [-2.13, 4.74, 13.02], [-4.26, 0.0, 13.64], [-2.13, 2.11, 14.27], [-4.26, 1.94, 14.37], [-4.26, 4.07, 14.97], [-2.13, 4.16, 15.15], [-4.27, 6.13, 15.66], [-2.12, 6.24, 15.7], [-2.1, 1.44, 16.32], [-4.25, 1.41, 16.42], [-2.14, 3.43, 17.08], [-4.29, 5.52, 17.96], [-2.2, 5.41, 17.8], [-2.17, 0.64, 18.46], [-4.28, 0.84, 18.32], [-2.12, 2.75, 18.92], [-4.27, 2.69, 19.22], [-4.22, 4.55, 19.86], [-2.14, 4.67, 19.85], [-12.78, 0.27, 6.86], [-10.65, 2.21, 7.5], [-12.79, 2.06, 7.63], [-12.78, 4.15, 7.9], [-10.65, 4.1, 8.4], [-12.78, 6.14, 8.42], [-10.65, 6.19, 8.88], [-10.65, 1.43, 9.54], [-12.79, 1.3, 9.5], [-10.66, 3.45, 10.21], [-12.79, 5.56, 10.85], [-10.66, 5.44, 10.98], [-10.66, 0.61, 11.65], [-12.79, 0.71, 11.67], [-10.66, 2.7, 12.16], [0.0, 2.8, 12.33], [0.0, 4.91, 12.92], [-10.66, 4.74, 13.02], [0.0, 0.0, 13.64], [-10.66, 2.11, 14.27], [0.0, 1.94, 14.37], [-0.01, 4.05, 14.98], [-10.66, 4.16, 15.11], [-12.77, 6.12, 15.61], [-10.66, 6.25, 15.6], [-10.69, 1.42, 16.31], [-0.01, 1.32, 16.43], [-10.67, 3.43, 17.03], [-0.01, 5.54, 17.76], [-10.58, 5.45, 17.7], [-10.64, 0.63, 18.43], [-0.02, 0.8, 18.59], [-10.68, 2.74, 18.88], [-0.01, 2.74, 19.21], [-0.03, 4.72, 19.59], [-10.66, 4.74, 19.61], [-11.93, 1.41, 36.34], [-1.56, 1.4, 35.92], [-4.41, 1.39, 35.13], [-0.04, 6.54, 34.58], [-10.03, 6.54, 34.22], [-7.2, 1.4, 34.13], [-5.33, 6.53, 33.41], [-2.31, 6.53, 33.06], [-12.36, 1.41, 32.67], [-9.37, 1.41, 32.31], [-7.5, 6.54, 31.57], [-4.63, 1.39, 31.51], [-1.85, 1.39, 31.15], [-10.3, 6.55, 30.59], [-0.33, 6.56, 29.83], [-2.74, 6.49, 29.4], [-6.13, 1.46, 28.24], [-8.55, 1.39, 27.8], [-11.36, 1.4, 27.04], [-7.02, 6.56, 26.48], [-4.25, 6.58, 25.93], [-1.45, 1.43, 26.05], [-12.35, 6.53, 25.41], [-9.33, 6.5, 25.02], [-6.6, 1.4, 24.51], [-3.48, 1.42, 24.04], [-1.61, 6.56, 23.52], [-11.61, 1.35, 23.55], [-8.95, 1.42, 23.2], [-4.44, 6.52, 22.16], [-8.52, 6.67, 21.33], [-12.76, 0.01, 20.93], [-11.93, 4.83, 36.34], [-1.56, 4.83, 35.92], [-4.41, 4.82, 35.13], [-0.04, 3.12, 34.58], [-10.03, 3.12, 34.22], [-7.2, 4.82, 34.13], [-5.33, 3.11, 33.41], [-2.31, 3.11, 33.06], [-12.36, 4.83, 32.67], [-9.37, 4.83, 32.31], [-7.5, 3.12, 31.57], [-4.63, 4.82, 31.51], [-1.85, 4.82, 31.15], [-10.3, 3.13, 30.59], [-0.33, 3.13, 29.83], [-2.74, 3.07, 29.4], [-6.13, 4.89, 28.24], [-8.55, 4.82, 27.8], [-11.36, 4.82, 27.04], [-7.02, 3.14, 26.48], [-4.24, 3.13, 25.93], [-1.44, 4.82, 26.06], [-12.32, 3.12, 25.35], [-9.35, 3.12, 25.07], [-6.65, 4.88, 24.5], [-3.49, 4.87, 24.09], [-1.56, 3.13, 23.42], [-11.63, 4.89, 23.48], [-8.98, 4.75, 23.09], [-4.28, 3.23, 22.29], [-7.31, 3.06, 21.99], [-10.28, 2.93, 21.59]], "relaxed_positions_A": [[-8.52, 0.27, 6.86], [-6.39, 2.21, 7.5], [-8.52, 2.06, 7.63], [-8.52, 4.15, 7.9], [-6.39, 4.1, 8.4], [-8.52, 6.14, 8.42], [-6.39, 6.19, 8.88], [-6.39, 1.43, 9.54], [-8.52, 1.3, 9.5], [-6.39, 3.45, 10.21], [-8.52, 5.56, 10.85], [-6.39, 5.44, 10.98], [-6.39, 0.61, 11.65], [-8.53, 0.71, 11.67], [-6.39, 2.7, 12.16], [-8.53, 2.8, 12.33], [-8.53, 4.91, 12.92], [-6.39, 4.74, 13.02], [-8.53, 0.0, 13.64], [-6.39, 2.11, 14.27], [-8.53, 1.94, 14.37], [-8.5, 4.04, 14.99], [-6.37, 4.14, 15.16], [-8.59, 6.08, 15.62], [-6.41, 6.21, 15.73], [-6.37, 1.4, 16.45], [-8.53, 1.29, 16.4], [-6.36, 3.46, 17.08], [-8.49, 5.53, 17.89], [-6.4, 5.5, 17.88], [-6.39, 0.64, 18.65], [-8.46, 0.82, 18.39], [-6.35, 2.77, 18.94], [-8.51, 2.72, 19.0], [-8.6, 4.45, 20.06], [-6.41, 4.71, 19.75], [-4.26, 0.27, 6.86], [-2.13, 2.21, 7.5], [-4.26, 2.06, 7.63], [-4.26, 4.15, 7.9], [-2.13, 4.1, 8.4], [-4.26, 6.14, 8.42], [-2.13, 6.19, 8.88], [-2.13, 1.43, 9.54], [-4.26, 1.3, 9.5], [-2.13, 3.45, 10.21], [-4.26, 5.56, 10.85], [-2.13, 5.44, 10.98], [-2.13, 0.61, 11.65], [-4.26, 0.71, 11.67], [-2.13, 2.7, 12.16], [-4.26, 2.8, 12.33], [-4.26, 4.91, 12.92], [-2.13, 4.74, 13.02], [-4.26, 0.0, 13.64], [-2.13, 2.11, 14.27], [-4.26, 1.94, 14.37], [-4.27, 4.03, 15.0], [-2.17, 4.16, 15.15], [-4.26, 6.1, 15.6], [-2.11, 6.22, 15.73], [-2.15, 1.42, 16.33], [-4.25, 1.26, 16.45], [-2.16, 3.44, 17.06], [-4.31, 5.53, 17.76], [-2.23, 5.45, 17.84], [-2.14, 0.67, 18.43], [-4.3, 0.77, 18.55], [-2.18, 2.79, 18.92], [-4.25, 2.78, 19.2], [-4.14, 4.86, 19.9], [-2.09, 4.68, 19.89], [-12.78, 0.27, 6.86], [-10.65, 2.21, 7.5], [-12.79, 2.06, 7.63], [-12.78, 4.15, 7.9], [-10.65, 4.1, 8.4], [-12.78, 6.14, 8.42], [-10.65, 6.19, 8.88], [-10.65, 1.43, 9.54], [-12.79, 1.3, 9.5], [-10.66, 3.45, 10.21], [-12.79, 5.56, 10.85], [-10.66, 5.44, 10.98], [-10.66, 0.61, 11.65], [-12.79, 0.71, 11.67], [-10.66, 2.7, 12.16], [0.0, 2.8, 12.33], [0.0, 4.91, 12.92], [-10.66, 4.74, 13.02], [0.0, 0.0, 13.64], [-10.66, 2.11, 14.27], [0.0, 1.94, 14.37], [-0.02, 4.05, 14.99], [-10.65, 4.17, 15.12], [-12.73, 6.11, 15.61], [-10.67, 6.27, 15.54], [-10.68, 1.43, 16.3], [-0.02, 1.29, 16.44], [-10.66, 3.42, 17.02], [-0.01, 5.55, 17.79], [-10.57, 5.47, 17.67], [-10.64, 0.65, 18.37], [-0.01, 0.85, 18.55], [-10.63, 2.77, 18.89], [-0.01, 2.76, 19.15], [-0.01, 4.73, 19.59], [-10.63, 4.78, 19.63], [-11.85, 1.4, 36.36], [-1.48, 1.4, 35.93], [-4.33, 1.39, 35.15], [0.04, 6.54, 34.59], [-9.95, 6.54, 34.24], [-7.12, 1.4, 34.15], [-5.25, 6.53, 33.42], [-2.23, 6.53, 33.08], [-12.28, 1.4, 32.68], [-9.29, 1.41, 32.33], [-7.42, 6.54, 31.59], [-4.55, 1.39, 31.53], [-1.77, 1.39, 31.17], [-10.22, 6.55, 30.61], [-0.25, 6.56, 29.85], [-2.66, 6.49, 29.41], [-6.05, 1.46, 28.25], [-8.47, 1.39, 27.82], [-11.28, 1.39, 27.06], [-6.94, 6.56, 26.5], [-4.19, 6.56, 25.95], [-1.33, 1.43, 26.09], [-12.24, 6.53, 25.42], [-9.28, 6.52, 24.99], [-6.57, 1.41, 24.51], [-3.38, 1.41, 24.08], [-1.52, 6.54, 23.55], [-11.55, 1.35, 23.52], [-8.92, 1.51, 23.2], [-4.35, 6.45, 22.21], [-8.54, 6.68, 21.36], [-12.74, 0.05, 20.89], [-11.85, 4.83, 36.36], [-1.48, 4.83, 35.93], [-4.33, 4.82, 35.15], [0.04, 3.12, 34.59], [-9.95, 3.12, 34.24], [-7.12, 4.82, 34.15], [-5.25, 3.11, 33.42], [-2.23, 3.11, 33.08], [-12.28, 4.83, 32.68], [-9.29, 4.83, 32.33], [-7.42, 3.11, 31.59], [-4.55, 4.82, 31.53], [-1.77, 4.82, 31.17], [-10.22, 3.13, 30.61], [-0.25, 3.13, 29.85], [-2.66, 3.07, 29.41], [-6.05, 4.88, 28.25], [-8.47, 4.82, 27.82], [-11.28, 4.82, 27.06], [-6.94, 3.13, 26.5], [-4.16, 3.12, 25.97], [-1.32, 4.81, 26.1], [-12.2, 3.12, 25.36], [-9.32, 3.13, 25.12], [-6.62, 4.86, 24.49], [-3.36, 4.81, 24.13], [-1.45, 3.11, 23.49], [-11.55, 4.89, 23.45], [-8.93, 4.71, 23.07], [-4.14, 3.17, 22.32], [-7.24, 3.04, 21.89], [-10.26, 2.94, 21.56]], "largest_force_eV_per_A": 0.093}, "notes_on_the_results": {"warnings": ["The joined cell has rearranged, moving an atom of Se in TaSe₃ by 3.2 Å, and another search could end elsewhere."]}, "run_times": ["structure search with the learned potential PET-MAD and D3 (172 atoms): 297 s on 16 vCPUs (AMD EPYC).", "r²SCAN+rVV10 relaxation of a slab in our DFT code, 5 runs (64 to 172 atoms): 69 to 1,352 s each on 16 vCPUs (AMD EPYC, Intel Xeon).", "r²SCAN+rVV10 single point of a slab in our DFT code, 2 runs (172 atoms): 255 to 260 s each on 60 vCPUs (AMD EPYC).", "r²SCAN+rVV10 single point of a slab in our DFT code, 3 runs (64 to 108 atoms): 71 to 239 s each on 16 vCPUs (AMD EPYC, Intel Xeon)."]}